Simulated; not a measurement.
{"formula": "Na2PbHf2Te6", "space_group": "C2/m", "property": "relaxed structure and formation energy", "method": {"name": "r²SCAN+rVV10", "program": "dft"}, "notes": ["A learned potential took the relaxation's first steps, and DFT finished it. No distortion of lower symmetry was looked for, except any that an order of spins or orbitals brings, so the crystal may be unstable against one.", "The values with spin–orbit coupling rest on a further run, with no atom moved. All the others leave it out. In our tests on four compounds of Pb, formation energies lay 0.12 eV per atom below measured enthalpies on average without the coupling, and 0.03 below with it.", "The hull is built from a list of measured and predicted phases of these elements, in the same method. Most of those were relaxed by a learned potential and then loosely by DFT, which in a few left the potential's cell as it was.", "In our tests the cohesive energies of 22 transition metals missed by 0.4 eV per atom on average, and a compound carries its elements' errors in proportion.", "Without spin–orbit coupling, which lowers free atoms of Tl, Pb, Bi and Po, the cohesive energy is too high.", "A label such as Te1 counts that element's sites, in the structure's order.", "The formation energy is relative to bcc Na, fcc Pb, hcp Hf and trigonal Te.", "Our list of phases has no other structure of this formula, so none was compared.", "Without spin–orbit coupling, the gap in r²SCAN+rVV10 of a compound of Pb, Bi or Po can be far wider than the real one, as it is in PbTe and Bi₂Te₃.", "With spin–orbit coupling a gap in r²SCAN+rVV10 is usually too narrow, so it needn't be nearer the real one than the gap without."], "structure": {"cell": {"a": 7.364, "b": 12.949, "c": 7.688, "beta": 107.51}, "sites": [["Na", "4g", 0, 0.1518, 0], ["Pb", "2c", 0, 0, 0.5], ["Hf", "4h", 0, 0.3326, 0.5], ["Te", "4i", 0.2982, 0, 0.2682], ["Te", "8j", 0.2473, 0.3184, 0.2704]], "relaxed_in": "r²SCAN+rVV10", "before_relaxation": {"source": "a calculated one from the Alexandria database", "space_group": "C2/m", "cell": {"a": 7.405, "b": 13.062, "c": 7.911, "beta": 107.24}, "sites": [["Na", "4g", 0, 0.1522, 0], ["Pb", "2c", 0, 0, 0.5], ["Hf", "4h", 0, 0.3327, 0.5], ["Te", "4i", 0.3006, 0, 0.2743], ["Te", "8j", 0.2484, 0.3169, 0.2758]]}}, "values": {"formation_energy_eV_per_atom": -0.934, "energy_above_hull_meV_per_atom": 18, "cohesive_energy_eV_per_atom": 4.0, "band_gap_eV": 1.34, "gap_is_direct": false, "least_direct_gap_eV": 1.57, "density_g_per_cm3": 6.54, "volume_Å3_per_atom": 31.78, "magnetic_order": "none", "formation_energy_with_spin_orbit_eV_per_atom": -0.91, "band_gap_with_spin_orbit_eV": 1.13, "least_direct_gap_with_spin_orbit_eV": 1.42, "dimensions_of_bonding": 3, "is_polar": false, "nearest_neighbours_Å": {"Hf–Te": 2.9, "Na–Te": 3.16, "Pb–Te": 3.18}, "neighbours": {"Na": "6 Te (2 at 3.16 and 4 at 3.20 Å) [NaTe₆ octahedron, angles 80 to 104°]", "Pb": "6 Te (4 at 3.18 and 2 at 3.22 Å) [PbTe₆ octahedron, angles 85 to 95°]", "Hf": "6 Te (4 at 2.90 and 2 at 2.91 Å) [HfTe₆ octahedron, angles 84 to 97°]", "Te1": "2 Hf at 2.91 Å, 2 Na at 3.20 Å and 1 Pb at 3.22 Å", "Te2": "2 Hf at 2.90 Å, 2 Na at 3.16 and 3.20 Å and 1 Pb at 3.18 Å"}, "shortest_distances_of_other_pairs_Å": {"Na–Na": 3.93}, "lowest_mixture_of_other_formulas": [{"formula": "Na2HfTe3", "space_group": "C2/m", "share_of_atoms": 0.545, "formation_energy_eV_per_atom": -1.092, "structure_is_from": "Alexandria"}, {"formula": "HfTe2", "space_group": "P-3m1", "share_of_atoms": 0.273, "formation_energy_eV_per_atom": -0.981, "structure_is_from": "the Materials Project"}, {"formula": "PbTe", "space_group": "Fm-3m", "share_of_atoms": 0.182, "formation_energy_eV_per_atom": -0.489, "structure_is_from": "the Materials Project"}], "energy_above_that_mixture_meV_per_atom": 18}, "notes_on_the_results": {"notes": ["Through its 6 Te, Na shares edges with 3 Na, 2 Pb and 4 Hf, and corners with 2 Pb and 4 Hf. Through its 6 Te, Pb shares edges with 4 Na and 6 Hf, and corners with 4 Na. Through its 6 Te, Hf shares edges with 4 Na, 3 Pb and 3 Hf, and corners with 4 Na.", "No moments survive from a start with parallel spins.", "The band gap is indirect, from a point near k = (0.13, 0, −0.2) to the zone-boundary point k = (0, 1, 0). The least direct gap lies at the zone-boundary point k = (0, 1, 0). Here k is in the reciprocal axes of the conventional cell."], "on_the_method": {"known_error": "On compounds with a large volume per atom in our tests, it missed measured formation enthalpies by 0.06 eV per atom and volumes by 1.7% on average. Its competing phases and elements may have used any of our builds. Put on one zero, their energies agreed within 0.13 meV per atom in nine of ten, but about one magnetic run in fifty ended in another state."}}, "run_times": {"relaxation_and_ground_state": ["The learned potential PET-MAD, first guess at the structure, which DFT may not use (11 atoms): 10 s on 4 vCPUs (Intel Xeon).", "r²SCAN+rVV10 single point, 2 runs (11 atoms, 3×3×3 k-mesh): 17 s and 27 s (spin-polarised) on 4 vCPUs (Intel Xeon).", "r²SCAN+rVV10 single point (11 atoms, 5×5×5 k-mesh): 4 s on 16 vCPUs (AMD EPYC).", "r²SCAN+rVV10 relaxation (11 atoms, 3×3×3 k-mesh, 6 steps): 12 s on 16 vCPUs (Intel Xeon).", "r²SCAN+rVV10 single point with band energies, 2 runs (11 atoms, 3×3×3 k-mesh): 5 s (bands at 50 k-points) and 12 s (bands at 70 k-points) on 16 vCPUs.", "r²SCAN+rVV10 single point with band energies (11 atoms, 3×3×3 k-mesh, bands at 30 k-points): 26 s on 4 vCPUs (Intel Xeon).", "r²SCAN+rVV10+SOC single point with band energies, 2 runs (11 atoms, 3×3×3 k-mesh): 24 s (with a search for the band edges over many further k-points) and 29 s (bands at 13 k-points) on 16 vCPUs (Intel Xeon).", "Together these used 28 vCPU-minutes."]}}